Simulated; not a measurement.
{"film": "Co", "face": "Co(0001)", "precursor": "Co(acac)2", "co_reactants": ["O2", "CH3OH"], "abbreviations": {"Hacac": "acetylacetone (enol), C5H8O2", "acac": "acetylacetonate, C5H7O2"}, "about": "A calculated cycle of thermal atomic layer deposition (ALD), in growth on one face of the film itself, so it says nothing of nucleation on another material. Its values are calculated, and use a measurement only where they say so. The precursor and the process may never have been tried, and volatility wasn't calculated. * marks an adsorbed species, (g) a gas and (s) a solid. Formulas show which atoms are joined, and no multiple bonds.", "caveat": "In rev-vdW-DF2's tests of this slab with Cl, CO and an adatom, a finer k-mesh than the energies' moved an energy of adsorption by up to 0.02 eV (1.2%), a wider cell (where the site was the same) by 0.01 eV (0.7%), and more held layers by 0.02 eV (0.9%), where the percentages are of those energies' mean size. r²SCAN+rVV10 makes the clean slab a stronger magnet than rev-vdW-DF2 does (1.80 μB an atom against 1.67), and can stand apart on it: counted from CH₄ and H₂, it puts a C atom 0.67 eV higher, against at most 0.13 on the pure metals without spin.", "series": ["Thermal ALD on Co(0001) with O2 and then CH3OH, in which the metal's precursor changes", "Thermal ALD on Co(0001) from Co(acac)2, in which the co-reactant changes", "Thermal ALD from Co(acac)2 and O2 and then CH3OH, in which the film or its face changes"], "conditions": "Co(acac)2 at 10 Pa for 2 s, then O2 at 100 Pa for 10 s, then CH3OH at 100 Pa for 10 s, each followed by 5 s in vacuum.", "method": {"slab": "The slab was cut from the crystal at rev-vdW-DF2's lattice (a = 2.478, c = 4.003 Å), and is 6.0 Å thick, with its lowest 50% of atoms held. It's a magnet in rev-vdW-DF2, with up to 1.7 μB on an atom, and the learned potentials that proposed its structures take no spin.", "dft": "Plane-wave PAW DFT in our DFT code. Each adsorbed fragment and each step was calculated alone on a slab about 11 to 14 Å wide. Learned potentials proposed poses and paths, and rev-vdW-DF2 gave the structures and the adsorbates' harmonic vibrations. r²SCAN+rVV10, optB88-vdW and RPBE are single points on those. optB88-vdW is close kin to rev-vdW-DF2, so their agreement shows little. RPBE has no dispersion, and can leave a molecule unbound on those structures, which acts as a false barrier to its landing, so its kinetics means little for bulky precursors.", "network": "The steps were listed by rule: the loss of each ligand, the scissions of small fragments, chosen transfers of H and of ligands, and the ways to volatile products. A step outside that list may be faster. A metal complex or silane that any of our cycles doses is taken only in the pose in which it lands, even where a step makes it on the face. Some have a form that is lower by 0.2 to about 2 eV, so such a step can be far too slow. A larger ligand breaks down only by the one or two routes that a rough search with the learned potential PET-MAD found easiest, and takes H in one order. That choice matters: for one Ru precursor, adding other cycles' carbon fragments cut the growth 7 to 600 times, and the precursor's own deposition thousands of times.", "rates": "Harmonic transition-state theory, on the adsorbates' own modes less a saddle's lowest, with those under 50 cm⁻¹ raised to that, and ideal gases with their full entropy. There's no tunnelling, and equivalent paths count once. Diffusion and a molecule's landing in its adsorbed state are assumed to have no barrier. An atom joins or leaves a solid, with no barrier, as a bare adatom. On a flat face a lone one usually lies well above the solid, so the last ligand may leave more easily at a real step or island. A metal atom can also do so with one of the face's O, as at a kink, and in a further run with one halogen. Either can give etching, which may or may not be real. Where DFT's layers of a compound film's own elements, or of Al or Zn, gather into islands, atoms also pass straight between those and the solids, which can speed etching as well as growth, though a step's values are a lone adatom's. Other atoms first have to leave theirs.", "simulation": "Our own mean-field rate equations, with 15 sites a nm² and nothing fitted to measurements, ran from the clean face for up to 100 cycles. Residues can go on building up for thousands, so even a growth that isn't marked as still changing may later fall, or stop. By-products never return, one with a metal, Si or B but no C or H leaves no faster than its vapour pressure in that functional allows (where it isn't also a reactant, and the calculated solids and 100 Pa of O2 can make it up; RPBE's is often many powers of ten above the others', and can give false etching), and the face keeps its structure. In a cycle, residues stay on top and block the face, and a solid that their chemical potentials favour is only noted. The precursor was also run by itself, on the steps that all its cycles on this face share, and once more with its metal's carbides, nitrides, oxides and phosphides free to grow and one atomic layer of the film within reach. Any carbon of its own can also become graphite, with no barrier, in a third such run, and in no other. In those three its own O, and its N except on a nitride, are crowded as its other fragments are. No other solid has a surface of its own, so the model can miss the growth of an oxide that ends a real window. The cycles ended sooner only where they repeated exactly, or were very slow to integrate. Any others are marked as still changing if their deposit varied by over 5% plus 0.005 atoms a nm² in the last 30, unless they swing. A swing's mean can depend on the time steps. Bare foreign adatoms that are under 1e-20 a site name no solid, unless the face also holds islands of them, or bare carbon chains.", "crowding": "A fragment's binding weakens as in DFT's layers of it, or of one with the same two or more atoms other than H, and steeply beyond the densest, which a small cell can make too sharp for a large ligand. Any other, and NH3, is raised by the layer's spreading pressure times its van der Waals footprint, and if it's volatile by at most its binding. Any attraction in DFT's layers is left out, unless single atoms gather into islands. A gas with a calculated vapour pressure counts as volatile above 1e-4 Pa, a sharp switch that can itself start or stop the growth. Only this cycle's own layers lend their curves, so another cycle on this face may crowd the same fragment differently. A molecule that may lie on top of the layer takes almost no room, so one that evaporates slowly can pile up past a layer. A metal complex's saddle is raised as its reactants are, and any other by the mean of its two sides. There are no hydrogen bonds between unlike species, so NH3 and H2O are hindered too much. In 5678 of our rev-vdW-DF2 calculations of a fragment or a saddle in a layer of another, made after this rule was chosen, the mean rise was 0.52 eV, and 0.80 eV by this rule, whose mean error was 0.50 eV (77% of the rises' mean size). 40% of those layers were of O, CO, Cl or F, and 75% on pure metals. A full layer can jam, since a step's products need their whole size in it, which can give a false lack of growth. Growth can be very sensitive to those sizes: making one residue 7% smaller cut one cycle's a hundredfold, and giving fragments that differ only in H their own sizes, in place of one, moved some onsets by over 200 K, in several functionals alike. The model also assumes that H crowds only H, that bare metal atoms crowd only each other, that a co-reactant's own O, N, halogen, Si, B, Al or Zn species crowd only each other (but for O beside a halide or oxide precursor), and that all the rest crowd each other. In DFT's layers those groups do crowd each other. The assumption stands in for a real layer's defects and for reactions on top of it, so the groups' amounts can add up to more than a real face holds. One further run has a single group. Where a layer was calculated in two cells, and its lone fragment binds more strongly in the wider one than in the narrower, that gain is left out, as is any smaller repulsion."}, "checks_against_measurements": ["This model missed our pass mark against published processes (70% of each outcome right, and temperatures within 50 K, better than guessing their median and 75% in order). So did an earlier version, whose cases guided its changes. It ran at its own doses, on flat faces, and is fitted to no case, but wasn't built blind to any. Growth counted, self-limited or not, at any temperature that the paper tried, unless one foreign solid stayed favoured. The figures are rev-vdW-DF2's. Its new cases are too few for a pass. Of 6 processes that grew the metal, it grew it in 3, but all of those are just old cases with one more dose. In 6 that grew an oxide or a nitride, it grew no metal, but nothing else either. For 7 precursors, its temperatures of decomposition were a mean 219 K from the published ones (42% of the absolute temperature; +162 K with its sign), or 120 K (23%; +40 K) if their carbon can become graphite, against 85 K for guessing their median. Many of the published ones are only upper bounds, and one is disputed. On the old cases, which are no test of the changes, it grew the metal in 19 of the 24 that did (RPBE in 4, and rev-vdW-DF2 in 2 if every adsorbate crowds every other), and wrongly in 3 of the 11 that didn't. It was off by 78 K (16%; +58 K) in 18 lowest reported temperatures of growth, against 47 K for guessing, and by 267 K (50%; +255 K) in 8 of decomposition, or 126 K (24%; +37 K) with graphite, against 86 K. Temperatures outside 50 to 650 °C count as those ends, and without graphite 9 of the 15 precursors didn't decompose below 650 °C. Most of the processes that grew the metal burn the ligands of Ru, Rh or Ir, and none confirms the model's growth from a chloride, or of a silicide or an aluminide.", "The model also missed our pass mark on published processes for Co, Cu, Ni, Pt, W and four nitrides, with no silicide or aluminide among them. They were listed beforehand, but the model was then changed after runs on closely related cycles, and a few weren't calculated. In rev-vdW-DF2 it grew the metal in 13 of 15 that did (7 if every adsorbate crowds every other, and 4 in RPBE), though two of those were only a Cu precursor's own decomposition. The count stayed at 13 until more of nitrogen's steps were added, which made it 14, but that came after these results had been seen, so the gain is no test. It grew the metal in just 2 of 12 more that had been set aside as poorer tests. It grew a conducting nitride in 2 of 10 that did, and only from 450 °C. Of 28 that gave an oxide, another nitride or nothing, it wrongly grew the conductor in 11 (4 with that crowding), and nothing in 14. With O₂ or O₃ as the only co-reactant, all 12 processes of Co, Cu, Ni and W really gave oxides, but it gave the metal in 7. It was off by a mean 122 K (23% of the absolute temperature; +89 K with its sign) in 11 lowest reported temperatures of growth, most of all on the nitrides, against 79 K for guessing their median. In 11 temperatures of decomposition, many only bounds and none on Cu or Ni, it was off by 264 K (51%; +264 K), or 135 K (26%; +84 K) with graphite, against 66 K. Those figures count as 650 °C the 2 that didn't grow below that, and the 7 that didn't decompose (1 with graphite).", "Against the tabulated enthalpies of 26 whole reactions of 12 precursors (halides, carbonyls and RuO₄), for each molecule of precursor, the mean absolute error was 1.57 eV (47% of the mean size) in rev-vdW-DF2, 1.59 (47%) in r²SCAN+rVV10, 1.94 (57%) in optB88-vdW and 1.76 (52%) in RPBE. Every one was too far uphill in every method, so the methods' spread doesn't show this error. VASP repeated three of them in all but RPBE, and was a further 0.05 to 0.36 eV uphill (2% to 13% of the error). In rev-vdW-DF2, 93 differences between them of over 0.3 eV (5.1 on average) were 15% off, and 95% had the right sign. So rev-vdW-DF2 missed our pass mark (0.5 eV and 15%). For 3 that burn two precursors' ligands, the mean absolute error was 5.53 eV (8.9% of the mean size) in rev-vdW-DF2, 4.46 (7.1%) in r²SCAN+rVV10, 5.67 (9.1%) in optB88-vdW and 4.88 (7.8%) in RPBE. So rev-vdW-DF2 missed our pass mark (the same).", "Against 15 barriers of small molecules on Ru, Rh, Ir and NiAl, derived from measurements (three are those of functionals that match molecular beams, one of them RPBE), the mean absolute error was 0.41 eV (46% of the mean size) in rev-vdW-DF2, 0.50 (55%) in r²SCAN+rVV10, 0.35 (39%) in optB88-vdW and 0.16 (18%) in RPBE. On average rev-vdW-DF2 put the 7 from the gas 0.56 eV (77%) too low, the 5 splittings on the surface 0.29 eV (31%) too low and the 3 recombinations 0.28 eV (22%) too high. In rev-vdW-DF2, 29 differences between them of over 0.2 eV (0.87 on average) were 58% off, and 86% had the right sign. So rev-vdW-DF2 missed our pass mark (0.2 eV and 25%, with differences under 50% off and 85% right in sign). RPBE met it. Trends between faces are barely tested. No measured case had a halogen, a precursor or a large ligand, or was on Mo or a silicide.", "Against 9 binding energies of H, O and small molecules on Ru, Rh and Ir, derived from measurements, the mean absolute error was 0.33 eV (29% of the mean size) in rev-vdW-DF2, 0.49 (43%) in r²SCAN+rVV10, 0.33 (29%) in optB88-vdW and 0.29 (25%) in RPBE. In rev-vdW-DF2, all of them were too strong. RPBE's error is mostly that of NH₃ and two alkanes, which it binds too weakly or not at all. In rev-vdW-DF2, 7 differences between them of over 0.2 eV (0.61 on average) were 25% off, and 100% had the right sign. So rev-vdW-DF2 missed our pass mark (0.2 eV and 25%, with differences under 50% off and 85% right in sign). Trends between faces are barely tested. No measured case had a halogen, a precursor or a large ligand, or was on Mo or a compound."], "this_network": {"fragments": 71, "steps": {"with a saddle": 125, "with no saddle on their lowest proposed path": 3, "with an estimated top": 6}, "layers": 11}, "how_steps_are_given": "Each functional's list is the reaction energy and the barrier (electronic, in eV), and log10 of the rate constant per second at 200, 300 and 400 °C. All are for the bare face, and count from reactants that lie apart, so crowding changes them. A rate is the constant times each reactant's coverage, and a landing's is for one site at its dose's pressure. The bonds and the prefactor are rev-vdW-DF2's, and the prefactor goes with the electronic barrier at 300 °C. The lists of fastest steps rank only scissions, chosen transfers and desorption, and not additions or most other reverse steps, which may be faster.", "cycle": {"simulation": "rev-vdW-DF2's at 300 °C", "outcome": "self-limited growth", "its last cycle's balance for each Co atom, to two figures, without traces but with side reactions, which an endless supply of gas can make huge": "Co(acac)2(g) + 190 CH3OH(g) + 10 O2(g) → Co(s) + 13 CO2(g) + 0.057 HCHO(g) + 180 CO(g) + 380 H2(g) + 0.56 H2O(g)", "route": "One closed route along that cycle's net flows, for one unit of Co. Others run beside it, so its net reaction needn't be the balance. On balance this route takes up no CH3OH.", "net": {"reaction": "Co(acac)2(g) + 6 O2(g) → Co(s) + 6 CO2(g) + 4 CO(g) + 7 H2(g)", "electronic energy, and free energy at 200, 300 and 400 °C with each gas at 1 bar, in eV": {"rev-vdW-DF2": [-17.58, -25.33, -26.63, -27.96], "r²SCAN+rVV10": [-15.95, -23.7, -25.01, -26.33], "optB88-vdW": [-17.82, -25.57, -26.87, -28.2], "RPBE": [-18.4, -26.14, -27.45, -28.77]}, "agreement": "The functionals agree on the sign at 300 °C, where they differ by up to 2.44 eV, or 9% of its mean size.", "by_other_methods": {"about": "Enthalpy at 298 K, partly from measurement. The gases and the solid's free atoms are in each method, in Gaussians, with rev-vdW-DF2's vibrations. The atoms condense by their elements' measured enthalpies of sublimation (CRC Handbook, 2000), and a compound forms from its elements in rev-vdW-DF2. It has no spin–orbit coupling, whose lowering of a heavy atom would put deposition further downhill. No rate or simulation uses it. Against the tabulated enthalpies of 12 reductions of gaseous halides and oxides by H₂, the mean absolute error was 0.46 eV (20% of the mean size) in ωB97M-V, 0.55 (23%) in ωB97M(2) and 0.35 (15%) in CCSD(T). So ωB97M-V missed our pass mark (0.5 eV and 15%). On the 26 reactions by which the slabs' methods were checked, the mean absolute error was 0.72 eV (21% of the mean size) in ωB97M-V, 0.85 (25%) in ωB97M(2) and 0.32 (9.4%) in CCSD(T). On the 3 that burn ligands, the mean absolute error was 1.68 eV (2.7% of the mean size) in ωB97M-V, 1.68 (2.7%) in ωB97M(2) and 0.32 (2.1%) in CCSD(T) (on the 1 that gave a value). No scored case had Rh or Ir. The double hybrid ωB97M(2) can break down on Ni and Co complexes: it gives 4.0 eV for Ni(CO)4 → Ni + 4 CO, over twice CCSD(T)'s 1.9. No scored case had Co.", "enthalpy_at_25_°C_eV": {"ωB97M-V": -20.32, "ωB97M(2)": -20.57}}}, "doses": [{"dose": "Co(acac)2", "sum": "Co(acac)2(g) → Co(s) + 4 CO(g) + 7 H2(g) + 6 C*", "steps": [{"step": "Co(acac)2(g) → Co(acac)2*", "rev-vdW-DF2": [-2.58, 0.0, 3.7, 3.7, 3.6], "r²SCAN+rVV10": [-2.63, 0.0, 3.7, 3.7, 3.6], "optB88-vdW": [-2.51, 0.0, 3.7, 3.7, 3.6], "RPBE": [1.26, 1.26, -17.5, -15.1, -13.5]}, {"step": "Co(acac)2* → Co(CH3C(O)CHC(CH2)O)(acac)* + H*", "rev-vdW-DF2": [-0.37, 0.32, 10.5, 10.9, 11.2], "r²SCAN+rVV10": [-0.37, 0.38, 9.9, 10.4, 10.7], "optB88-vdW": [-0.29, 0.43, 9.4, 10.0, 10.4], "RPBE": [-0.11, 0.6, 7.6, 8.5, 9.1], "bonds_at_the_saddle": "C–H 1.46 Å", "log10_prefactor": 13.7}, {"step": "Co(CH3C(O)CHC(CH2)O)(acac)* → Co(acac)* + CH3C(O)CHC(CH2)O*", "note": "Its lowest proposed path only rose, with no saddle, so the barrier is a lower bound for that path.", "rev-vdW-DF2": [0.42, 0.75, 6.0, 7.2, 8.1], "r²SCAN+rVV10": [0.27, 0.29, 10.9, 11.3, 11.6], "optB88-vdW": [0.57, 0.84, 5.0, 6.5, 7.5], "RPBE": [0.26, 0.73, 6.1, 7.4, 8.2], "log10_prefactor": 13.8}, {"step": "Co(acac)* → Co(CH3C(O)CHC(CH2)O)* + H*", "rev-vdW-DF2": [-0.4, 0.44, 9.1, 9.8, 10.3], "r²SCAN+rVV10": [-0.47, 0.38, 9.8, 10.4, 10.8], "optB88-vdW": [-0.26, 0.45, 9.0, 9.7, 10.2], "RPBE": [-0.11, 0.32, 10.4, 10.9, 11.2], "bonds_at_the_saddle": "C–H 1.44 Å", "log10_prefactor": 13.7}, {"step": "Co(CH3C(O)CHC(CH2)O)* → Co* + CH3C(O)CHC(CH2)O*", "rev-vdW-DF2": [0.38, 0.68, 4.9, 6.2, 7.1], "r²SCAN+rVV10": [0.38, 0.38, 8.3, 9.0, 9.5], "optB88-vdW": [0.34, 0.62, 5.5, 6.7, 7.5], "RPBE": [0.35, 0.68, 4.8, 6.1, 7.0], "bonds_at_the_saddle": "Co–O 2.65 Å", "log10_prefactor": 12.1}, {"step": "CH3C(O)CHC(CH2)O* → CH2C(O)CHC(CH2)O* + H*", "times": "2", "rev-vdW-DF2": [-0.13, 0.78, 6.0, 7.2, 8.1], "r²SCAN+rVV10": [-0.29, 0.96, 4.1, 5.7, 6.8], "optB88-vdW": [-0.01, 0.84, 5.4, 6.7, 7.7], "RPBE": [0.14, 0.9, 4.7, 6.2, 7.2], "bonds_at_the_saddle": "C–H 1.51 Å", "log10_prefactor": 14.1}, {"step": "CH2C(O)CHC(CH2)O* → CH2C(O)CHC(CH)O* + H*", "times": "2", "rev-vdW-DF2": [0.21, 0.79, 6.2, 7.5, 8.4], "r²SCAN+rVV10": [0.13, 0.98, 4.2, 5.8, 7.0], "optB88-vdW": [0.27, 0.86, 5.5, 6.9, 7.8], "RPBE": [0.32, 0.91, 4.9, 6.4, 7.5], "bonds_at_the_saddle": "C–H 1.76 Å", "log10_prefactor": 14.5}, {"step": "CH2C(O)CHC(CH)O* → CH2C(O)CHC(C)O* + H*", "times": "2", "rev-vdW-DF2": [0.07, 0.61, 7.7, 8.7, 9.4], "r²SCAN+rVV10": [0.25, 0.79, 5.8, 7.1, 8.0], "optB88-vdW": [0.12, 0.66, 7.1, 8.2, 9.0], "RPBE": [0.15, 0.7, 6.7, 7.8, 8.7], "bonds_at_the_saddle": "C–H 1.65 Å", "log10_prefactor": 14.0}, {"step": "CH2C(O)CHC(C)O* → CH2C(O)CHCO* + C*", "times": "2", "rev-vdW-DF2": [0.25, 0.93, 4.1, 5.8, 7.0], "r²SCAN+rVV10": [0.81, 1.36, -0.5, 2.0, 3.7], "optB88-vdW": [0.25, 0.93, 4.1, 5.8, 7.0], "RPBE": [0.27, 0.91, 4.3, 6.0, 7.2], "bonds_at_the_saddle": "C–C 2.03 Å", "log10_prefactor": 14.0}, {"step": "CH2C(O)CHCO* → CHC(O)CHCO* + H*", "times": "2", "rev-vdW-DF2": [0.31, 0.81, 6.2, 7.4, 8.3], "r²SCAN+rVV10": [0.56, 1.13, 2.8, 4.6, 5.9], "optB88-vdW": [0.36, 0.87, 5.6, 6.9, 7.9], "RPBE": [0.43, 0.96, 4.6, 6.1, 7.2], "bonds_at_the_saddle": "C–H 1.77 Å", "log10_prefactor": 14.6}, {"step": "CHC(O)CHCO* → OCCHCO* + CH*", "times": "2", "rev-vdW-DF2": [-0.31, 0.33, 9.9, 10.5, 10.9], "r²SCAN+rVV10": [-0.05, 0.34, 9.7, 10.4, 10.8], "optB88-vdW": [-0.33, 0.37, 9.4, 10.1, 10.5], "RPBE": [-0.4, 0.26, 10.6, 11.0, 11.4], "bonds_at_the_saddle": "C–C 1.80 Å", "log10_prefactor": 13.3}, {"step": "OCCHCO* → CHCO* + CO*", "times": "2", "rev-vdW-DF2": [-0.78, 0.45, 9.2, 10.0, 10.6], "r²SCAN+rVV10": [-0.72, 0.51, 8.6, 9.5, 10.1], "optB88-vdW": [-0.73, 0.47, 8.9, 9.8, 10.4], "RPBE": [-0.91, 0.27, 11.1, 11.5, 11.9], "bonds_at_the_saddle": "C–C 1.73 Å", "log10_prefactor": 13.9}, {"step": "CHCO* → CO* + CH*", "times": "2", "rev-vdW-DF2": [-0.47, 0.44, 8.9, 9.7, 10.2], "r²SCAN+rVV10": [-0.01, 0.66, 6.5, 7.7, 8.5], "optB88-vdW": [-0.53, 0.42, 9.1, 9.8, 10.3], "RPBE": [-0.51, 0.37, 9.6, 10.3, 10.7], "bonds_at_the_saddle": "C–C 1.76 Å", "log10_prefactor": 13.5}, {"step": "CO* → CO(g)", "times": "4", "rev-vdW-DF2": [1.79, 1.79, -2.8, 0.4, 2.6], "r²SCAN+rVV10": [1.69, 1.69, -1.8, 1.2, 3.3], "optB88-vdW": [1.71, 1.71, -2.0, 1.0, 3.2], "RPBE": [1.22, 1.22, 3.2, 5.3, 6.8], "log10_prefactor": 16.1}, {"step": "CH* → C* + H*", "times": "4", "rev-vdW-DF2": [0.28, 1.03, 3.3, 5.1, 6.3], "r²SCAN+rVV10": [0.4, 1.22, 1.3, 3.4, 4.9], "optB88-vdW": [0.33, 1.09, 2.7, 4.5, 5.9], "RPBE": [0.44, 1.2, 1.6, 3.6, 5.1], "bonds_at_the_saddle": "C–H 1.66 Å", "log10_prefactor": 14.2}, {"step": "2 H* → H2*, with no saddle by assumption", "times": "7", "note": "Many starts of H2* fell apart as they relaxed on the learned potential PET-MAD, so the simulation lets it split and rejoin with no saddle, beside any path that has one. DFT didn't test that.", "reaction_energy_eV": {"rev-vdW-DF2": 0.81, "r²SCAN+rVV10": 0.94, "optB88-vdW": 0.78, "RPBE": 0.78}}, {"step": "H2* → H2(g)", "times": "7", "rev-vdW-DF2": [0.29, 0.29, 11.6, 12.0, 12.3], "r²SCAN+rVV10": [0.34, 0.34, 11.0, 11.6, 11.9], "optB88-vdW": [0.22, 0.22, 12.4, 12.7, 12.9], "RPBE": [0.02, 0.02, 13.0, 13.1, 13.1], "log10_prefactor": 14.6}, {"step": "Co* → Co(s)", "reaction_energy_eV": {"rev-vdW-DF2": -1.03, "r²SCAN+rVV10": -0.95, "optB88-vdW": -0.98, "RPBE": -0.94}}]}, {"dose": "O2", "sum": "6 O2(g) + 6 C* → 6 CO2(g)", "steps": [{"step": "O2(g) → O2*", "times": "6", "rev-vdW-DF2": [-0.83, 0.0, 5.2, 5.1, 5.1], "r²SCAN+rVV10": [-0.85, 0.0, 5.2, 5.1, 5.1], "optB88-vdW": [-0.87, 0.0, 5.2, 5.1, 5.1], "RPBE": [-0.15, 0.0, 3.5, 3.3, 3.3]}, {"step": "O2* → 2 O*, with no saddle by assumption", "times": "6", "note": "Many starts of O2* fell apart as they relaxed on the learned potential PET-MAD, so the simulation lets it split and rejoin with no saddle, beside any path that has one. DFT didn't test that.", "reaction_energy_eV": {"rev-vdW-DF2": -4.69, "r²SCAN+rVV10": -4.82, "optB88-vdW": -4.71, "RPBE": -4.36}}, {"step": "C* + O* → CO*", "times": "6", "rev-vdW-DF2": [-0.54, 1.74, -5.0, -1.8, 0.5], "r²SCAN+rVV10": [-0.79, 1.6, -3.5, -0.6, 1.5], "optB88-vdW": [-0.55, 1.76, -5.2, -1.9, 0.4], "RPBE": [-0.97, 1.66, -4.1, -1.0, 1.1], "bonds_at_the_saddle": "C–O 1.80 Å", "log10_prefactor": 13.5}, {"step": "CO* + O* → CO2*", "times": "6", "rev-vdW-DF2": [1.2, 1.43, -2.2, 0.5, 2.4], "r²SCAN+rVV10": [1.07, 1.16, 0.7, 2.8, 4.4], "optB88-vdW": [1.15, 1.41, -2.0, 0.6, 2.5], "RPBE": [0.49, 1.3, -0.8, 1.6, 3.3], "bonds_at_the_saddle": "O–C 1.59 Å", "log10_prefactor": 13.0}, {"step": "CO2* → CO2(g)", "times": "6", "rev-vdW-DF2": [0.16, 0.16, 12.5, 12.6, 12.7], "r²SCAN+rVV10": [0.23, 0.23, 11.7, 12.0, 12.1], "optB88-vdW": [0.21, 0.21, 11.9, 12.1, 12.3], "RPBE": [-0.07, 0.0, 13.0, 13.1, 13.1], "log10_prefactor": 14.0}]}]}, "competing_reactions": {"fastest_steps_of_each_reactant_and_ligand": {"Co(acac)2*": [{"step": "Co(acac)2* → Co(CH3C(O)CHC(CH2)O)(acac)* + H*", "values": "as above"}, {"step": "Co(acac)2* + O* → Co(CH3C(O)CHC(CH2)O)(acac)* + OH*", "rev-vdW-DF2": [-0.06, 0.8, 5.3, 6.5, 7.4], "r²SCAN+rVV10": [-0.24, 0.6, 7.4, 8.2, 8.9], "optB88-vdW": [0.0, 0.84, 4.9, 6.2, 7.1], "RPBE": [0.14, 0.94, 3.7, 5.2, 6.3], "bonds_at_the_saddle": "C–H 1.45 Å, H–O 1.16 Å", "log10_prefactor": 13.5}, {"step": "Co(acac)2* → Co(acac)* + acac*", "note": "Its top isn't a converged saddle, but is held where a learned potential's was.", "rev-vdW-DF2": [0.16, 0.1, 2.2, 3.7], "r²SCAN+rVV10": [-0.04, 0.97, 2.6, 4.3, 5.5], "optB88-vdW": [0.28, 1.38, -1.8, 0.7, 2.4], "RPBE": [0.0, 1.44, -2.4, 0.2, 2.0], "log10_prefactor": 12.8}, {"step": "Co(acac)2* → Co(acac)2(g)", "rev-vdW-DF2": [2.58, 2.58, -6.7, -1.8, 1.6], "r²SCAN+rVV10": [2.63, 2.63, -7.2, -2.3, 1.2], "optB88-vdW": [2.51, 2.51, -6.0, -1.3, 2.0], "RPBE": [-1.26, 0.0, 13.0, 13.1, 13.1], "log10_prefactor": 20.8}], "O2*": [{"step": "O2* → 2 O*", "note": "Its lowest proposed path had no saddle. Any further barrier is the height of a pose on that path over the lowest one.", "rev-vdW-DF2": [-4.69, 0.0, 13.0, 13.1, 13.1], "r²SCAN+rVV10": [-4.82, 0.0, 13.0, 13.1, 13.1], "optB88-vdW": [-4.71, 0.0, 13.0, 13.1, 13.1], "RPBE": [-4.36, 0.0, 13.0, 13.1, 13.1], "log10_prefactor": 13.1}, {"step": "O2* → O2(g)", "rev-vdW-DF2": [0.83, 0.83, 7.4, 8.8, 9.8], "r²SCAN+rVV10": [0.85, 0.85, 7.2, 8.7, 9.7], "optB88-vdW": [0.87, 0.87, 7.0, 8.5, 9.5], "RPBE": [0.15, 0.15, 13.0, 13.1, 13.1], "log10_prefactor": 16.1}], "CH3OH*": [{"step": "CH3OH* → CH3OH(g)", "rev-vdW-DF2": [0.57, 0.57, 10.5, 11.3, 11.9], "r²SCAN+rVV10": [0.7, 0.7, 9.1, 10.2, 10.9], "optB88-vdW": [0.61, 0.61, 10.0, 11.0, 11.6], "RPBE": [0.0, 0.0, 13.0, 13.1, 13.1], "log10_prefactor": 16.4}, {"step": "acac* + CH3OH* → Hacac* + CH3O*", "rev-vdW-DF2": [-0.11, 0.35, 8.9, 9.4, 9.7], "r²SCAN+rVV10": [-0.07, 0.48, 7.5, 8.3, 8.8], "optB88-vdW": [-0.1, 0.32, 9.2, 9.6, 10.0], "RPBE": [0.08, 0.65, 5.7, 6.8, 7.5], "bonds_at_the_saddle": "O–H 1.37 Å, O–H 1.09 Å", "log10_prefactor": 12.5}, {"step": "CH3OH* → CH3O* + H*", "rev-vdW-DF2": [-0.81, 0.79, 6.4, 7.6, 8.4], "r²SCAN+rVV10": [-1.05, 0.79, 6.4, 7.6, 8.4], "optB88-vdW": [-0.78, 0.85, 5.9, 7.1, 8.0], "RPBE": [-0.53, 0.97, 4.6, 6.1, 7.1], "bonds_at_the_saddle": "O–H 1.30 Å", "log10_prefactor": 14.6}], "acac*": [{"step": "acac* + CH3OH* → Hacac* + CH3O*", "values": "as above"}, {"step": "acac* → CH3C(O)CHC(CH2)O* + H*", "rev-vdW-DF2": [-0.12, 0.85, 5.8, 7.1, 8.1], "r²SCAN+rVV10": [-0.06, 0.93, 4.9, 6.4, 7.5], "optB88-vdW": [0.0, 0.94, 4.8, 6.3, 7.4], "RPBE": [0.15, 1.02, 3.9, 5.6, 6.8], "bonds_at_the_saddle": "C–H 1.54 Å", "log10_prefactor": 14.6}, {"step": "acac* + O* → CH3C(O)CHC(CH2)O* + OH*", "rev-vdW-DF2": [0.19, 1.08, 3.0, 4.8, 6.1], "r²SCAN+rVV10": [0.07, 1.05, 3.3, 5.0, 6.2], "optB88-vdW": [0.29, 1.1, 2.8, 4.6, 5.9], "RPBE": [0.4, 1.11, 2.6, 4.5, 5.8], "bonds_at_the_saddle": "C–H 1.50 Å, H–O 1.15 Å", "log10_prefactor": 14.3}]}, "the_precursor_alone": {"about": "One dose and purge of the precursor on the clean face at 400 °C, in rev-vdW-DF2's simulation.", "gases_given_off_less_taken_up_per_nm2": {"H2(g)": 16, "CO(g)": 9.0, "Co(acac)2(g)": -2.3, "CO2(g)": 0.14}, "left_on_each_nm2": {"C*": 14}, "one_of_its_routes": "Co(acac)2(g) → Co(s) + 4 CO(g) + 7 H2(g) + 6 C*", "steps": [{"step": "Co(acac)2(g) → Co(acac)2*", "values": "as above"}, {"step": "Co(acac)2* → Co(CH3C(O)CHC(CH2)O)(acac)* + H*", "values": "as above"}, {"step": "Co(CH3C(O)CHC(CH2)O)(acac)* → Co(acac)* + CH3C(O)CHC(CH2)O*", "values": "as above"}, {"step": "Co(acac)* → Co(CH3C(O)CHC(CH2)O)* + H*", "values": "as above"}, {"step": "Co(CH3C(O)CHC(CH2)O)* → Co* + CH3C(O)CHC(CH2)O*", "values": "as above"}, {"step": "CH3C(O)CHC(CH2)O* → CH2C(O)CHC(CH2)O* + H*", "times": "2", "values": "as above"}, {"step": "CH2C(O)CHC(CH2)O* → CH2C(O)CHC(CH)O* + H*", "times": "2", "values": "as above"}, {"step": "CH2C(O)CHC(CH)O* → CH2C(O)CHC(C)O* + H*", "times": "2", "values": "as above"}, {"step": "CH2C(O)CHC(C)O* → CC(O)CHCO* + CH2*", "times": "2", "rev-vdW-DF2": [0.73, 0.98, 3.9, 5.6, 6.8], "r²SCAN+rVV10": [1.36, 1.36, -0.2, 2.2, 3.9], "optB88-vdW": [0.77, 1.02, 3.5, 5.2, 6.5], "RPBE": [0.57, 1.0, 3.7, 5.4, 6.6], "bonds_at_the_saddle": "C–C 2.04 Å", "log10_prefactor": 14.2}, {"step": "CC(O)CHCO* → OCCHCO* + C*", "times": "2", "rev-vdW-DF2": [-0.1, 0.62, 6.8, 7.9, 8.6], "r²SCAN+rVV10": [0.21, 0.81, 4.8, 6.2, 7.2], "optB88-vdW": [-0.12, 0.62, 6.8, 7.9, 8.6], "RPBE": [0.04, 0.74, 5.5, 6.8, 7.7], "bonds_at_the_saddle": "C–C 1.92 Å", "log10_prefactor": 13.3}, {"step": "OCCHCO* → CHCO* + CO*", "times": "2", "values": "as above"}, {"step": "CHCO* → CO* + CH*", "times": "2", "values": "as above"}, {"step": "CO* → CO(g)", "times": "4", "values": "as above"}, {"step": "CH2* → CH* + H*", "times": "2", "rev-vdW-DF2": [-0.38, 0.19, 11.6, 11.9, 12.1], "r²SCAN+rVV10": [-0.24, 0.37, 9.7, 10.3, 10.7], "optB88-vdW": [-0.37, 0.22, 11.3, 11.6, 11.8], "RPBE": [-0.31, 0.25, 11.0, 11.4, 11.6], "bonds_at_the_saddle": "C–H 1.58 Å", "log10_prefactor": 13.5}, {"step": "CH* → C* + H*", "times": "4", "values": "as above"}, {"step": "2 H* → H2*, with no saddle by assumption", "times": "7", "values": "as above"}, {"step": "H2* → H2(g)", "times": "7", "values": "as above"}, {"step": "Co* → Co(s)", "values": "as above"}]}, "by_thermodynamics": {"about": "Each reactant's most favourable overall reaction by itself or with the film, whatever its rate, among the calculated solids and this network's gases, by rev-vdW-DF2's free energy at 300 °C.", "Co(acac)2": {"reaction": "Co(acac)2(g) → Co(s) + 9/2 C(s) + 2 CO2(g) + 7/2 CH4(g)", "electronic energy, and free energy at 200, 300 and 400 °C with each gas at 1 bar, in eV": {"rev-vdW-DF2": [-2.98, -6.06, -6.64, -7.2], "r²SCAN+rVV10": [-2.51, -5.58, -6.16, -6.72], "optB88-vdW": [-2.88, -5.96, -6.53, -7.1], "RPBE": [-3.25, -6.33, -6.91, -7.47]}, "agreement": "The functionals agree on the sign at 300 °C, where they differ by up to 0.75 eV, or 11% of its mean size."}, "O2": {"reaction": "3/2 Co(s) + O2(g) → 1/2 Co3O4(s)", "electronic energy, and free energy at 200, 300 and 400 °C with each gas at 1 bar, in eV": {"rev-vdW-DF2": [-4.09, -3.09, -2.89, -2.7], "r²SCAN+rVV10": [-5.02, -4.02, -3.82, -3.63], "optB88-vdW": [-4.46, -3.46, -3.26, -3.07], "RPBE": [-3.03, -2.03, -1.83, -1.63]}, "agreement": "The functionals agree on the sign at 300 °C, where they differ by up to 1.99 eV, or 67% of its mean size."}, "CH3OH": {"reaction": "CH3OH(g) → 1/4 CO2(g) + 3/4 CH4(g) + 1/2 H2O(g)", "electronic energy, and free energy at 200, 300 and 400 °C with each gas at 1 bar, in eV": {"rev-vdW-DF2": [-0.68, -0.99, -1.04, -1.09], "r²SCAN+rVV10": [-0.7, -1.01, -1.06, -1.11], "optB88-vdW": [-0.68, -0.99, -1.04, -1.1], "RPBE": [-0.78, -1.09, -1.15, -1.2]}, "agreement": "The functionals agree on the sign at 300 °C, where they differ by up to 0.11 eV, or 10% of its mean size."}}, "decomposition_in_the_gas": {"method": "Single points in Gaussian bases in our DFT code, on PBE0-D3(BJ) structures, for the single steps that a search with the learned potential OrbMol-v2 found likeliest. Saddles have transition-state theory's rates, and bonds that break without one a ceiling, from rejoining at every collision. The rates are for 10 Pa of the vapour in 100 Pa of N2, and are forward ones alone, so less is lost where the products rejoin. Surfaces, chains and routes of several steps aren't counted, and can be far faster. Against 5 measured rates of silanes' and aluminium alkyls' eliminations at high pressure, the rates were off by a mean factor of 18.1 in ωB97M-V, 19.8 in PBE0-D3(BJ) and 86.0 in r²SCAN-D4. As free-energy barriers, in ωB97M-V, 8 differences between them of over 0.2 eV (0.68 on average) were 29% off, and 100% had the right sign. So ωB97M-V missed our pass mark (tenfold, with differences under 50% off and 85% right in sign). No transition metal's rate was checked, nor the slowing at low pressure. These rates aren't in the simulation.", "Co(acac)2": {"fastest_at_400_°C": "Co(acac)2 → Co(acac)(CH3) + CH3C(O)CHCO", "log10 of a ceiling on the calculated channels' forward rate per second at 200, 300 and 400 °C": {"ωB97M-V": [-13.3, -8.4, -4.9], "PBE0-D3(BJ)": [-13.6, -8.6, -5.1], "r²SCAN-D4": [-11.6, -6.2, -3.0], "ωB97M(2)": [-12.9, -8.0, -4.6]}}, "O2": {"fastest_at_400_°C": "O2 → 2 O", "log10 of a ceiling on the calculated channels' forward rate per second at 200, 300 and 400 °C": {"ωB97M-V": [-48.3, -38.7, -32.0], "PBE0-D3(BJ)": [-49.1, -39.4, -32.5], "r²SCAN-D4": [-51.4, -41.2, -34.1], "ωB97M(2)": [-47.9, -38.4, -31.7], "CCSD(T)": [-45.8, -36.6, -30.2]}}, "CH3OH": {"fastest_at_400_°C": "CH3OH → CH3 + OH", "log10 of a ceiling on the calculated channels' forward rate per second at 200, 300 and 400 °C": {"ωB97M-V": [-27.2, -20.1, -15.0], "PBE0-D3(BJ)": [-26.3, -19.3, -14.4], "r²SCAN-D4": [-24.5, -17.9, -13.2], "ωB97M(2)": [-27.5, -20.3, -15.2], "CCSD(T)": [-26.8, -19.7, -14.8]}}}}, "simulated_growth": {"about": "Simulated every 25 °C. Growth is the metal's atoms a nm² in the last cycle, and counts from 0.15. It's unlimited, as in chemical vapour deposition, if it's over 30 or if a dose of the precursor by itself still deposits over a quarter as much after 200 to 1,900 s of it, on the shared steps, which lack any traps or routes that this cycle's add. That deposit may then still be changing, by tenfold or more. What one reactant deposits otherwise is named at about that share, and etching is a net loss of the metal. Such rates assume an endless supply of gas. Self-limited growth needn't be saturated, since the cycle may clear the residues that stop a reactant by itself. A window is where growth is self-limited, the metal's share of the deposit is within 9 at.% of the film's, the precursor doesn't go on depositing with its residues, and no foreign solid is named. One is named only if it's favoured at the end of every dose (in unlimited growth, of the precursor's), among the elements and the incomplete set of compounds, nearly all binary, that were calculated. The face also has to hold over one atom a nm² of each of its foreign elements, even if only in whole ligands, so a solid may be favoured within a window too. Of several, the one that gains most for each of its atoms is named, though another may be more stable. All four functionals put every checked deposition from a halide, a carbonyl or RuO4 too far uphill, by about half of its enthalpy's mean size, so a lack of growth, or etching, may be false even where they agree.", "doubt": "With no Hubbard U, rev-vdW-DF2 forms CoO from its elements with a static energy of -1.58 eV, 32% less in size than r²SCAN+rVV10's -2.33, so it may miss an oxide. The precursor's carbon has no sink in the model's main runs, so any that stays shuts the face, and limits the growth by assumption. A lack of deposition by the precursor alone, or a window's upper end, is therefore no sign that it's stable. In the other limit, if its carbon can also become graphite with no barrier, which may be too easy, the precursor alone first goes on depositing at 150 °C in rev-vdW-DF2. Only bare C atoms and chains become graphite, so any other fragments can jam the face, and delay that by over 100 K. CoO leaves as fast as its vapour pressure in the model allows at 650 °C in RPBE. That rate is an upper bound, and the pressure can be several powers of ten off, so any etching, onset or end of growth there is unsure. Each functional takes free Co(acac)2 at its own lowest spin, with 1 unpaired electron in rev-vdW-DF2, but 3 in r²SCAN+rVV10. On the face they all began from rev-vdW-DF2's spin, so one that favours another may bind it too weakly, by up to several tenths of an eV. Near or below the simulated amounts of C*, DFT's layers rebuild the face or react, so their saturation is unsure, and a real face may go on reacting. Whether rev-vdW-DF2 has a window rests on which adsorbates are assumed to crowd each other.", "rev-vdW-DF2": {"outcomes": {"50 to 100 °C": "no growth of Co, with solid Co3O4 favoured", "125 to 150 °C": "no growth of Co", "175 to 650 °C": "self-limited growth"}, "°C": [100, 150, 200, 250, 300, 350, 400], "Co in a cycle": [0, 0.13, 2.0, 2.2, 2.1], "Co from the precursor alone, with no sink for its carbon": [0, 0, 0, 0, 0, 0, 0], "Co from the precursor alone, if its residues can form solids, and its carbon graphite, with no barrier": [0, 0.22, 7.0, 100, 940, 5800, 26000], "C left in broken ligands by its first dose": [12, 12, 14, 14, 14, 14, 14], "at_150_°C_where_the_cycles_give_no_growth": {"left_on_each_nm2": {"CO*": 9.4, "O*": 4.7}, "most_limiting_step": "CO* → CO(g), in the dose and purge of Co(acac)2. Its barrier on the bare face is 1.79 eV. Made ten times faster both ways, it raises the growth a few cycles later from 0.13 to 0.7, the most of 39 tried that pile up no residue. Over the last 20 of 200 more cycles the mean growth is 0.7 with that haste, and 0.13 without."}}, "r²SCAN+rVV10": {"outcomes": {"50 to 100 °C": "no growth of Co, with solid Co3O4 favoured", "125 °C": "no growth of Co, with solid C favoured", "150 °C": "self-limited growth, with solid C favoured", "175 to 650 °C": "self-limited growth"}, "°C": [100, 150, 200, 250, 300, 350, 400], "Co in a cycle": [0, 1.0, 1.7], "Co from the precursor alone, with no sink for its carbon": [0, 0, 0, 0, 0, 0, 0], "Co from the precursor alone, if its residues can form solids, and its carbon graphite, with no barrier": [0, 0.0071, 0.5, 5.6, 33, 21, 8.0], "C left in broken ligands by its first dose": [12, 12, 13, 12, 12, 11, 9.0], "at_125_°C_where_the_cycles_give_no_growth": {"left_on_each_nm2": {"O*": 4.6, "CO*": 3.4, "CH3CCH*": 2.8, "H*": 1.2}, "most_limiting_step": "CHCC* → C2* + CH*, in the dose and purge of O2. Its barrier on the bare face is 1.14 eV. Made ten times faster both ways, it raises the growth a few cycles later from 0.12 to 0.24, the most of 36 tried that pile up no residue. Over the last 20 of 200 more cycles the mean growth is 0.25 with that haste, and 0.12 without."}}, "optB88-vdW": {"outcomes": {"50 to 100 °C": "no growth of Co, with solid Co3O4 favoured", "125 °C": "no growth of Co", "150 to 650 °C": "self-limited growth"}, "°C": [100, 150, 200, 250, 300, 350, 400], "Co in a cycle": [0, 0.37, 2.3, 2.1, 1.9], "Co from the precursor alone, with no sink for its carbon": [0, 0, 0, 0, 0, 0, 0], "Co from the precursor alone, if its residues can form solids, and its carbon graphite, with no barrier": [0.017, 0.68, 18, 220, 1300, 1200, 58], "C left in broken ligands by its first dose": [11, 11, 14, 14, 13, 13, 14], "at_125_°C_where_the_cycles_give_no_growth": {"left_on_each_nm2": {"CO*": 8.9, "O*": 4.8, "CH3C(O)O*": 0.13}, "most_limiting_step": "CO* → CO(g), in the dose and purge of Co(acac)2. Its barrier on the bare face is 1.71 eV. Made ten times faster both ways, it raises the growth a few cycles later from 0.086 to 0.34, the most of 42 tried that pile up no residue. Over the last 20 of 200 more cycles the mean growth is 0.33 with that haste, and 0.086 without."}}, "RPBE": {"outcomes": {"50 to 500 °C": "no growth of Co, with solid Co3O4 favoured", "525 to 650 °C": "no growth of Co"}, "°C": [100, 150, 200, 250, 300, 350, 400], "Co in a cycle": [0, 0, 0, 0, 0, 0, 0], "Co from the precursor alone, with no sink for its carbon": [0, 0, 0, 0, 0, 0, 0], "Co from the precursor alone, if its residues can form solids, and its carbon graphite, with no barrier": [0, 0, 0, 0, 0, 0, 0], "C left in broken ligands by its first dose": [0, 0, 0, 0, 0, 0, 0], "at_400_°C_where_the_cycles_give_no_growth": {"left_on_each_nm2": {"O*": 9.6}}}, "rev-vdW-DF2, if every adsorbate crowds every other": {"50 to 75 °C": "no growth of Co, with solid C favoured", "100 to 650 °C": "no growth of Co, with solid Co3O4 favoured"}}, "one_simulated_cycle": {"about": "Cycle 3 of rev-vdW-DF2's simulation at 300 °C, on each nm². Only the largest amounts are given.", "doses": [{"dose": "Co(acac)2", "gases_given_off_less_taken_up": {"H2(g)": 14, "CO(g)": 7.3, "Co(acac)2(g)": -2.1, "CO2(g)": 0.0079}, "left_after_its_purge": {"C*": 14, "O*": 0.97}}, {"dose": "O2", "gases_given_off_less_taken_up": {"O2(g)": -21, "CO2(g)": 14, "H2O(g)": 0.019, "H2(g)": 0.0051}, "left_after_its_purge": {"O*": 14}}, {"dose": "CH3OH", "gases_given_off_less_taken_up": {"H2(g)": 780, "CH3OH(g)": -390, "CO(g)": 370, "CO2(g)": 14, "H2O(g)": 1.1, "HCHO(g)": 0.12}, "left_after_its_purge": {"C*": 0.78}}]}, "simulated_window_up_to_400_°C": {"rev-vdW-DF2": "175 to 400 °C", "r²SCAN+rVV10": "175 to 400 °C", "optB88-vdW": "150 to 400 °C", "RPBE": "none", "agreement": "The functionals disagree on whether there is one.", "rev-vdW-DF2, if every adsorbate crowds every other": "none", "what the precursor's own deposition leaves of each window if its carbon can also become graphite with no barrier": {"rev-vdW-DF2": "none", "r²SCAN+rVV10": "175 °C", "optB88-vdW": "none"}, "caveat": "Within rev-vdW-DF2's window, a long dose of the precursor by itself favours solid C. It might go on decomposing on that solid, which the model can't show, so a real window may end far lower.", "solids_within_a_cycle": "At 300 °C rev-vdW-DF2 favours solid C after Co(acac)2, by 1.03 eV an atom; and Co3O4 after O2, by 0.73 eV an atom; and C after CH3OH, by 0.45 eV an atom. The model keeps such atoms on top, for another dose to remove, so a real film may be less pure, or that solid.", "self-limited growth, without the window's other conditions": {"rev-vdW-DF2": "175 to 400 °C", "r²SCAN+rVV10": "150 to 400 °C", "optB88-vdW": "150 to 400 °C", "RPBE": "none"}}}